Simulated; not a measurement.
{"formula": "CoMnO3", "space_group": "R-3", "property": "refractive index and optical absorption", "method": {"name": "r²SCAN+U by independent particles, moved to HSE06's gap, without excitons, local fields, phonons or spin–orbit coupling", "program": "dft", "known_error": "We have no test on magnets, and in our tests on 54 other crystals with direct gaps over 1.2 eV, it missed the refractive index measured below the gap by 3% on average."}, "notes": ["In a magnet one shift for all transitions is crude, and those within an ion's own shell, which colour many such crystals, are missing.", "The onsets share the error of HSE06's gap. In our tests on 44 magnetic insulators of 3d metals, HSE06 missed the measured gap, mostly an edge of absorption, by 0.7 eV on average, and was usually too wide.", "Coordinates of k are in the reciprocal axes of the conventional cell.", "The remaining notes are on the crystal's structure and ground state.", "In our tests on oxides, the gap in r²SCAN with a U missed measured ones by 0.5 eV on average, and was about as often too wide as too narrow.", "r²SCAN+U can choose the wrong magnetic order, or give one to a crystal that really has none."], "values": {"refractive_index_at_long_wavelengths": 2.59, "electronic_permittivity": 6.69, "refractive_index_at_589_nm": 2.91, "refractive_index_at_589_nm_by_polarisation": {"across c": 2.97, "along c": 2.77}, "birefringence_at_long_wavelengths": 0.095, "birefringence_at_589_nm": 0.198, "abbe_number": null, "onset_of_direct_absorption_at_1_per_μm_eV": 2.35, "onset_above_band_gap_eV": 0.04, "onset_of_direct_absorption_at_10_per_μm_eV": 2.59, "direct_absorption_at_589_nm_per_μm": 0, "efficiency_of_an_ideal_solar_cell_0.5_μm_thick_by_direct_absorption_percent": 15.2}, "structure": {"cell": {"a": 4.942, "c": 13.745}, "sites": [["Co", "6c", 0, 0, 0.139], ["Mn", "6c", 0, 0, 0.3421], ["O", "18f", 0.0167, 0.3729, 0.9229]], "relaxed_in": "r²SCAN+U (U = 2.3 eV on Co and 1.7 eV on Mn)", "starting_structure": "a calculated one from the Materials Project"}, "ground_state": {"method": "r²SCAN+U", "program": "dft", "energy_above_hull_meV_per_atom": 0, "magnetic_order": "ferrimagnetic"}, "notes_on_the_results": {"notes": ["Every transition is moved up by 0.81 eV, which makes the least direct gap 2.35 eV, as in HSE06. The band gap in HSE06 is 2.31 eV, and without phonons nothing is absorbed between the two.", "The transition across r²SCAN+U's least direct gap, at a point near k = (0.68, −0.37, 0.44), is weak: its Kane energy 2|p|²/m is 0.23 eV, as a mean over polarisations (0.34 across c and 0.01 along c). The first transition at that point whose mean Kane energy is 1 eV or more lies 2.72 eV higher.", "The polarisations' onsets lie close together: their spread, from where one reaches 1 per μm to where all do, is 0.08 eV.", "Up to 9 eV, the mean ε₂, smoothed, has peaks of 7.9 at 4.5 eV and 9.7 at 5.7 eV.", "The mean index rises by 0.2899 from 656 to 486 nm, for an Abbe number of 6.6, which doesn't count, since the crystal absorbs at or near those wavelengths.", "Sunlight (AM1.5G) offers 8.8 mA/cm² above the band gap of 2.31 eV, of which a film 500 nm thick on a mirror, with no reflection at its front, absorbs 8.2. With only the radiative loss of a perfect absorber with that gap, a film's efficiency would be 15.2%."]}, "run_times": {"this_property": ["HSE06 single point with band energies (10 atoms, 81 k-points, bands at 3 k-points, spin-polarised): 13 min on 16 vCPUs (AMD EPYC).", "r²SCAN+U single point with independent-particle optics, 2 runs (10 atoms, 432 k-points, spin-polarised): 34 s (1 k-point for the optics, 34 empty bands) and 9.1 min (45 empty bands) on 4 vCPUs.", "Together these used 4.0 vCPU-hours."]}}